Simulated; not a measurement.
{"formula": "K2AsOF5", "space_group": "I4mm", "property": "orbital make-up of the electronic states", "method": {"name": "r²SCAN, with Löwdin's projections of the states", "program": "our DFT code", "known_error": "In our tests on 61 crystals, our DFT code and VASP agreed within 0.05 eV on a centre and 1 point on a share nine times in ten, but another choice of orbitals often changes a share by 10 to 60% of itself, and typically moves a centre by 0.1 eV, or by 0.3 for an early metal's d and 0.7 for a metal's p."}, "notes": ["Our DFT code projects the states on free atoms' orbitals, made orthogonal by Löwdin's method, and our own script averages over energy, so counts and shares are approximate.", "A shell's centre is the mean energy of the middle 80% of its filled states, over all its element's atoms, and its marks are the means around their 10% and 90% points. Its count includes its share of the bonds, so a formally empty shell has one too.", "What a shell has below the lowest energy that is counted, as in the 2s bands of N, O and F, is left out, so its count can be short.", "Energies are from the valence-band top, and states are counted down to −12 eV, or −17 for K 3p and As 4s. A shell may have gaps between its marks, so its centre is a mean and needn't be a level. Weight in a distant band can pull a mark far out, and the centre too.", "The shares of the highest filled and the lowest empty state are means over any states that are degenerate with them. Those within 0.3 eV can differ, since a flatter band nearby can outweigh that state.", "The rest of the states lies in shells that aren't named, such as most elements' outer s, or in no orbital, as between the atoms. At the lowest empty state it is so large that the named shells are a poor description. Most metals' empty p shells aren't projected on, so their neighbours' counts and shares take in part of that weight.", "The remaining notes are on the crystal's structure and ground state.", "The gap of a halide in r²SCAN is typically 25 to 35% too narrow, by our tests."], "structure": {"cell": {"a": 5.636, "c": 8.705}, "sites": [["K", "4b", 0, 0.5, 0], ["As", "2a", 0, 0, 0.2401], ["O", "2a", 0, 0, 0.0497], ["F", "2a", 0, 0, 0.4502], ["F", "8c", 0.224, 0.224, 0.2645]], "relaxed_in": "r²SCAN", "starting_structure": "a calculated one from the Alexandria database"}, "values": {"filled_shells": {"K 3p": {"electrons_per_atom": 6.0, "centre_eV": -11.03, "lower_mark_eV": -11.1, "upper_mark_eV": -10.9}, "As 4s": {"electrons_per_atom": 0.6, "centre_eV": -9.67, "lower_mark_eV": -9.8, "upper_mark_eV": -7.0}, "As 4p": {"electrons_per_atom": 1.0, "centre_eV": -5.97, "lower_mark_eV": -7.3, "upper_mark_eV": -2.5}, "O 2p": {"electrons_per_atom": 5.0, "centre_eV": -0.72, "lower_mark_eV": -3.6, "upper_mark_eV": -0.1}, "F 2p": {"electrons_per_atom": 5.6, "centre_eV": -3.79, "lower_mark_eV": -6.4, "upper_mark_eV": -2.5}}, "shares_within_0.3_eV_of_the_valence_band_top_percent": {"O 2p": 85, "F 2p": 10, "As 4p": 2, "the rest": 3}, "shares_within_0.3_eV_of_the_conduction_band_bottom_percent": {"As 4s": 28, "F 2p": 25, "O 2p": 9, "As 4p": 2, "the rest": 36}, "shares_of_the_highest_filled_state_percent": {"O 2p": 86, "F 2p": 10, "As 4p": 2, "the rest": 2}, "shares_of_the_lowest_empty_state_percent": {"As 4s": 26, "F 2p": 23, "O 2p": 8, "As 4p": 2, "the rest": 41}}, "ground_state": {"method": "r²SCAN", "program": "our DFT code", "energy_above_hull_meV_per_atom": 4, "magnetic_order": "none"}, "notes_on_the_results": {"notes": ["The highest energy at which K 3p holds most of the states is −10.83 eV, and the next band begins 0.95 eV above that."]}, "run_times": {"this_property": ["Our DFT code, r²SCAN single point with density of states (9 atoms, 6×6×6 k-mesh, 13×13×13 k-mesh for the density of states): 29 s on 16 vCPUs (Intel Xeon)."]}}